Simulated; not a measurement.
{"formula": "AlO(OH)", "space_group": "Pnma", "property": "the elastic constants, and the bulk, shear and Young's moduli", "method": {"name": "small strains, starting from the crystal as relaxed in LAK", "program": "VASP 6.6.1", "run_in": "LAK", "as_run": ["VASP strained the relaxed crystal, in LAK."], "in_general": "The cell is strained slightly along each independent direction, its atoms are relaxed, and the elastic constants are read from the stresses, in the ground state's own method and magnetic order. The moduli are Hill's means for a dense polycrystal at 0 K. They say how a perfect crystal gives at first, and nothing of when it yields or breaks. Our DFT code, VASP or ABINIT gives the forces and stresses, and our own scripts fit the constants to them. Outside our DFT code they also relax the atoms, and they correct VASP's stress for its cutoff."}, "notes": ["VASP strained the relaxed crystal, in LAK."], "structure": {"cell": {"a": 9.458, "b": 2.855, "c": 4.442}, "sites": [["Al", "4c", 0.1461, 0.25, 0.043], ["O", "4c", 0.2995, 0.25, 0.7815], ["O", "4c", 0.4476, 0.25, 0.3048], ["H", "4c", 0.4166, 0.25, 0.0937]], "relaxed_in": "LAK", "starting_structure": "a measured one from the Crystallography Open Database"}, "values": {"bulk_modulus_in_GPa": 153, "shear_modulus_in_GPa": 119, "Young's_modulus_in_GPa": 283}, "notes_on_the_results": {"notes": ["Elastic constants in GPa (atoms relaxed under strains of about 1%, x along a and y in the plane of a and b): C₁₁ = 333, C₁₂ = 97.9, C₁₃ = 70.3, C₂₂ = 398, C₂₃ = 45.7, C₃₃ = 250, C₄₄ = 101, C₅₅ = 115, C₆₆ = 129.", "A polycrystal, by Hill's mean: bulk modulus 153 GPa, shear modulus 119 GPa, Young's modulus 283 GPa, Poisson's ratio 0.19."]}, "run_times": {"this_calculation": ["The learned potential PET-OMat, finite-difference Hessian to precondition DFT's relaxation, 7 runs (16 atoms): 7 to 14 s each on 4 vCPUs, summing to 80 s.", "VASP, LAK relaxation in a fixed cell for the elastic constants, 7 runs (16 atoms, 160 k-points): from 83 s (2 steps) to 3.5 min (3 steps) on 16 vCPUs, summing to 18 min.", "Together these used 4.8 vCPU-hours."]}}